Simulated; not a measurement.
{"material": "amorphous SiO₂/largely crystalline HfO₂ with an oxide layer of 50% Tb and 50% W", "family": "dipole layers between amorphous silica and largely crystalline hafnia", "design": {"dopant": "W", "codopant": "Tb", "share": 50}, "added_cations_1e14_per_cm2": {"Tb": 3.63, "W": 3.63}, "method": "Learned potentials made this structure. NEP89 quenched the two films, and PET-MAD relaxed them, and then, with every mass set to 25 u, melted the middle of the stack at 5000 K, held it at 3200 K for 4.5 ps, cooled it to 1400 K in 9 ps and then to 100 K, and relaxed it. r²SCAN in our DFT code at 500 eV (PAW, Γ point, dipole correction) then relaxed it for up to 12 steps, towards 0.12 eV/Å. Atoms tagged 0 stayed where the potentials put them, and those tagged 2 moved as one body. The undoped stacks' and crystalline oxides' values were calculated beforehand in our DFT code, with the same PAW files. A threshold shift is the vacuum step of a blank, which is the same stack with a layer of HfO₂, less this stack's. The learned potential is poor for open 4f shells, so it melted Y in place of Tb, and only the DFT relaxation tells the two apart. There Tb is trivalent, with its 4f electrons held in the core, so their levels are left out of the gap.", "check_against_measurements": "This method missed its check: for six elements, differences between mean shifts were 0.32 V off, where 0.25 was allowed and predicting no change gives 0.44. That supports a large change's direction, and not its size. The other quantities are unchecked. No measured shift was compared for Tb. No measured shift was compared for W.", "limits": "There is no silicon channel, gate metal or fixed charge, and the layer was put at the interface by hand. The potentials have no explicit long-range electrostatics. PET-MAD's energies favour large dipoles more than r²SCAN's do, so it probably exaggerates differences between layers. The slab's free faces can set its gap. The melt's height is fixed by an assumed volume for each oxide, which the added thickness mostly repeats.", "note": "This is one small glass. Its step scatters from glass to glass by 0.6 to 1.2 V, depending on the layer, so only the mean of many is a prediction. A state's shares are as our DFT code divides it among the atoms, and another division would give other shares.", "caution": "Some of these results are doubtful; see the notes after them.", "zero_of_the_shifts": "The blank only adds HfO₂ to HfO₂, which should shift nothing, yet its vacuum step lies 0.26 ± 0.05 V from that of the stack with no layer, for an unknown cause. So the zero of these shifts is unsure by about that much, and those from the blank were mostly more negative than the measured ones. This layer's mean shift is negative from the blank and positive from the stack with no layer, so the calculation doesn't show which way it moves a threshold.", "threshold_shift_of_all_cells_V": {"mean": -0.208, "standard_error": 0.063, "cells": 125, "mean_from_the_stack_with_no_layer": 0.048}, "r2SCAN": {"vacuum_step_hafnia_less_silica_eV": -1.314, "slab_gap_eV": 3.226, "highest_filled_state_shares": {"Si": 0.0, "O": 0.95, "Hf": 0.05, "W": 0.0, "Tb": 0.0}, "lowest_empty_state_shares": {"Si": 0.01, "O": 0.4, "Hf": 0.04, "W": 0.54, "Tb": 0.02}, "threshold_shift_V": -0.079, "largest_force_left_eV_per_angstrom": 0.071, "dopants": {"Tb": {"effective_coordination_number": 5.04, "oxygen_bond_angstrom": 2.263, "share_of_its_oxygens_on_Si": 0.45, "share_of_its_oxygens_on_Hf": 0.36}, "W": {"effective_coordination_number": 4.08, "oxygen_bond_angstrom": 1.802, "share_of_its_oxygens_on_Si": 0.12, "share_of_its_oxygens_on_Hf": 0.53}}, "Si_O_Si_bridges": 42, "oxygens_on_one_Si": 12, "O_O_bonds": 0}, "structure_from_the_learned_potentials": {"cell_angstrom": [10.5, 10.5, 30.0], "elements": "Si O O O O O O O O O Si Si O Si O O O O O Si O O Si Si Si O O Si O O O O O Si Si Si Si O O O Si O Si O O Si O Si O O O O O O O Si Si O O Si O Si Si O O Si O O O O O Si Hf Hf O Hf Hf O O O Hf O Hf O O O O O O O O O O O Hf Hf O O O O O O O O O O O Hf O O O Hf O Hf Hf O Hf O O Hf O Hf Hf O O Hf O O Hf O O Hf Hf O Hf O O O Hf O Hf O O Hf O O W O O O O O O Tb O Tb O O O O W Tb W O O O O O W Tb", "tags": "01001000000011111010000110011010001111010101011010101011001001100001111011121212221222222221112211222112122112121211121212221112211121211112122111111111111111111111111111", "positions_angstrom": [[1.001, 0.464, 6.274], [0.436, 9.119, 10.087], [0.733, 9.462, 5.647], [10.414, 1.648, 5.932], [3.259, 9.671, 12.62], [9.079, 9.995, 8.611], [3.467, 5.588, 7.486], [7.79, 6.24, 5.286], [2.524, 7.428, 5.661], [0.857, 7.606, 7.599], [3.625, 1.691, 6.738], [9.263, 5.832, 5.869], [10.354, 6.292, 17.704], [3.678, 8.951, 11.204], [9.959, 0.94, 12.737], [8.956, 5.415, 12.32], [6.756, 6.328, 11.638], [1.061, 4.887, 7.836], [2.022, 1.45, 12.173], [0.24, 6.236, 8.229], [2.949, 3.075, 7.224], [9.174, 3.035, 7.966], [0.988, 7.881, 5.996], [7.674, 5.038, 11.401], [1.367, 4.048, 14.555], [4.939, 6.402, 5.338], [7.831, 2.153, 5.908], [0.404, 1.72, 11.651], [0.371, 6.461, 9.83], [4.55, 7.909, 7.418], [5.205, 1.879, 10.313], [6.599, 3.22, 7.966], [0.977, 0.293, 7.88], [2.572, 4.368, 8.099], [10.17, 6.159, 13.075], [0.04, 10.384, 9.144], [0.927, 7.728, 10.669], [7.588, 9.324, 10.566], [10.41, 6.859, 5.276], [4.849, 8.018, 11.884], [3.802, 6.824, 6.453], [7.81, 2.226, 10.092], [9.294, 2.764, 6.342], [8.042, 4.761, 9.822], [5.089, 1.95, 6.07], [5.223, 6.534, 11.174], [2.84, 4.052, 9.61], [7.906, 3.385, 8.943], [0.452, 3.281, 11.485], [3.947, 0.714, 7.971], [6.706, 3.773, 11.816], [9.305, 6.053, 7.493], [0.11, 1.083, 10.196], [6.349, 5.993, 7.448], [2.544, 7.916, 10.713], [6.583, 2.274, 11.153], [7.565, 9.588, 8.942], [6.233, 4.165, 5.511], [0.369, 7.403, 12.177], [6.339, 5.727, 5.841], [6.504, 0.295, 8.716], [4.988, 0.624, 9.234], [2.709, 0.567, 13.377], [2.498, 0.951, 5.826], [7.126, 8.416, 7.923], [6.422, 2.822, 6.379], [9.533, 4.225, 5.616], [2.884, 3.901, 13.933], [5.383, 7.008, 9.634], [4.155, 5.484, 11.663], [4.276, 9.944, 10.124], [5.906, 7.376, 8.153], [1.774, 3.368, 20.479], [8.808, 2.864, 20.54], [6.784, 1.318, 12.42], [8.795, 7.03, 24.295], [5.328, 8.582, 20.376], [1.791, 8.284, 22.711], [0.336, 1.982, 19.95], [1.795, 0.31, 22.906], [3.544, 9.696, 23.194], [5.294, 8.284, 22.713], [5.348, 4.753, 20.403], [0.047, 5.88, 24.719], [3.544, 3.073, 24.666], [8.794, 5.558, 22.909], [0.044, 8.32, 24.668], [5.292, 3.034, 22.709], [7.04, 3.072, 24.665], [7.044, 8.322, 24.67], [3.545, 0.633, 24.719], [9.262, 9.108, 18.698], [3.519, 4.342, 21.066], [7.101, 4.108, 21.078], [3.544, 4.445, 23.194], [0.044, 9.695, 23.197], [8.872, 4.017, 19.017], [0.123, 7.122, 20.724], [0.045, 3.072, 24.664], [7.043, 0.633, 24.724], [1.795, 3.035, 22.709], [7.069, 9.273, 21.051], [10.48, 4.226, 21.124], [3.545, 5.882, 24.722], [3.516, 9.361, 21.018], [8.793, 8.284, 22.713], [5.296, 0.309, 22.905], [10.027, 0.453, 18.84], [5.414, 4.008, 18.552], [5.293, 5.559, 22.906], [5.302, 6.662, 20.253], [7.044, 9.695, 23.199], [7.356, 3.044, 16.677], [1.796, 7.03, 24.293], [1.96, 6.306, 17.564], [6.438, 8.443, 18.503], [4.742, 8.413, 14.035], [8.793, 0.308, 22.91], [0.556, 2.642, 14.742], [5.295, 1.78, 24.293], [3.847, 5.909, 16.85], [8.794, 1.78, 24.294], [5.294, 7.03, 24.295], [7.042, 5.883, 24.719], [8.395, 1.395, 14.775], [1.658, 8.475, 20.561], [1.514, 4.717, 19.024], [0.045, 0.633, 24.72], [1.795, 1.782, 24.292], [7.379, 8.844, 16.132], [10.469, 9.689, 20.992], [10.05, 5.522, 19.498], [7.043, 4.446, 23.194], [10.221, 0.846, 16.773], [0.045, 4.446, 23.194], [8.388, 1.185, 19.604], [4.65, 10.007, 18.731], [2.458, 7.383, 19.169], [8.886, 8.348, 20.574], [1.797, 5.56, 22.903], [3.782, 5.548, 14.939], [3.54, 8.323, 24.664], [8.793, 3.034, 22.711], [1.047, 8.326, 14.734], [7.045, 5.81, 16.803], [1.597, 10.451, 14.41], [6.186, 4.272, 16.902], [9.994, 6.97, 14.454], [2.994, 1.22, 17.204], [9.78, 9.654, 14.615], [2.818, 7.391, 14.244], [1.407, 8.02, 16.54], [6.046, 0.674, 16.704], [2.534, 3.936, 11.64], [6.238, 9.741, 13.873], [8.498, 7.399, 17.412], [5.193, 3.911, 15.399], [1.59, 10.067, 19.002], [3.994, 1.214, 14.03], [3.163, 1.886, 19.896], [10.074, 0.939, 14.948], [6.004, 1.536, 14.621], [3.128, 0.522, 18.749], [8.36, 6.726, 19.544], [0.778, 5.005, 13.337], [1.668, 5.014, 15.805], [4.546, 8.844, 16.069], [5.351, 6.636, 14.337], [5.96, 9.423, 17.006], [8.011, 10.03, 12.557]]}, "structure_after_r2SCAN": {"cell_angstrom": [10.5, 10.5, 30.0], "elements": "Si O O O O O O O O O Si Si O Si O O O O O Si O O Si Si Si O O Si O O O O O Si Si Si Si O O O Si O Si O O Si O Si O O O O O O O Si Si O O Si O Si Si O O Si O O O O O Si Hf Hf O Hf Hf O O O Hf O Hf O O O O O O O O O O O Hf Hf O O O O O O O O O O O Hf O O O Hf O Hf Hf O Hf O O Hf O Hf Hf O O Hf O O Hf O O Hf Hf O Hf O O O Hf O Hf O O Hf O O W O O O O O O Tb O Tb O O O O W Tb W O O O O O W Tb", "tags": "01001000000011111010000110011010001111010101011010101011001001100001111011121212221222222221112211222112122112121211121212221112211121211112122111111111111111111111111111", "positions_angstrom": [[1.001, 0.464, 6.274], [0.418, 9.15, 10.128], [0.733, 9.462, 5.647], [10.414, 1.648, 5.932], [3.18, 9.672, 12.52], [9.079, 9.995, 8.611], [3.467, 5.588, 7.486], [7.79, 6.24, 5.286], [2.524, 7.428, 5.661], [0.857, 7.606, 7.599], [3.625, 1.691, 6.738], [9.263, 5.832, 5.869], [10.383, 6.229, 17.503], [3.648, 8.936, 11.138], [9.919, 0.963, 12.658], [8.921, 5.412, 12.318], [6.724, 6.313, 11.631], [1.061, 4.887, 7.836], [1.963, 1.484, 12.096], [0.24, 6.236, 8.229], [2.949, 3.075, 7.224], [9.174, 3.035, 7.966], [0.988, 7.881, 5.996], [7.646, 5.029, 11.39], [1.342, 3.999, 14.493], [4.939, 6.402, 5.338], [7.831, 2.153, 5.908], [0.345, 1.758, 11.584], [0.326, 6.477, 9.828], [4.55, 7.909, 7.418], [5.197, 1.871, 10.302], [6.599, 3.22, 7.966], [0.977, 0.293, 7.88], [2.572, 4.368, 8.099], [10.143, 6.14, 13.062], [0.034, 10.388, 9.136], [0.903, 7.736, 10.663], [7.576, 9.291, 10.549], [10.41, 6.859, 5.276], [4.814, 8.016, 11.83], [3.802, 6.824, 6.453], [7.812, 2.224, 10.081], [9.294, 2.764, 6.342], [8.026, 4.763, 9.816], [5.089, 1.95, 6.07], [5.193, 6.521, 11.164], [2.891, 4.048, 9.594], [7.906, 3.385, 8.943], [0.362, 3.318, 11.412], [3.947, 0.714, 7.971], [6.689, 3.759, 11.808], [9.305, 6.053, 7.493], [0.092, 1.126, 10.129], [6.349, 5.993, 7.448], [2.521, 7.892, 10.644], [6.579, 2.263, 11.13], [7.565, 9.588, 8.942], [6.233, 4.165, 5.511], [0.363, 7.396, 12.181], [6.339, 5.727, 5.841], [6.504, 0.295, 8.716], [4.989, 0.62, 9.223], [2.663, 0.578, 13.274], [2.498, 0.951, 5.826], [7.126, 8.416, 7.923], [6.422, 2.822, 6.379], [9.533, 4.225, 5.616], [2.848, 3.833, 13.864], [5.365, 6.973, 9.619], [4.121, 5.493, 11.704], [4.28, 9.92, 10.079], [5.906, 7.376, 8.153], [1.757, 3.309, 20.272], [8.786, 2.794, 20.312], [6.79, 1.296, 12.377], [8.772, 6.938, 24.071], [5.303, 8.507, 20.169], [1.769, 8.193, 22.486], [0.324, 1.917, 19.751], [1.772, 0.218, 22.681], [3.521, 9.605, 22.97], [5.271, 8.193, 22.488], [5.335, 4.687, 20.217], [0.024, 5.789, 24.494], [3.521, 2.982, 24.442], [8.772, 5.466, 22.685], [0.021, 8.228, 24.443], [5.27, 2.942, 22.485], [7.017, 2.981, 24.441], [7.021, 8.231, 24.446], [3.523, 0.542, 24.495], [9.248, 9.031, 18.48], [3.498, 4.275, 20.849], [7.092, 4.035, 20.859], [3.522, 4.353, 22.97], [0.021, 9.603, 22.973], [8.848, 3.936, 18.785], [0.096, 7.055, 20.495], [0.022, 2.98, 24.439], [7.02, 0.541, 24.5], [1.772, 2.943, 22.485], [7.046, 9.184, 20.84], [10.451, 4.16, 20.9], [3.522, 5.791, 24.497], [3.49, 9.304, 20.815], [8.77, 8.193, 22.488], [5.273, 0.217, 22.681], [10.025, 0.364, 18.697], [5.445, 3.97, 18.352], [5.27, 5.467, 22.682], [5.311, 6.587, 20.049], [7.021, 9.604, 22.975], [7.365, 2.999, 16.42], [1.773, 6.938, 24.068], [1.972, 6.258, 17.416], [6.431, 8.383, 18.32], [4.685, 8.408, 13.967], [8.77, 0.217, 22.686], [0.497, 2.616, 14.656], [5.272, 1.688, 24.069], [3.85, 5.906, 16.663], [8.771, 1.689, 24.07], [5.271, 6.938, 24.071], [7.02, 5.792, 24.495], [8.358, 1.297, 14.675], [1.643, 8.402, 20.355], [1.516, 4.666, 18.827], [0.022, 0.541, 24.496], [1.772, 1.69, 24.068], [7.386, 8.879, 15.954], [10.433, 9.624, 20.752], [10.019, 5.451, 19.274], [7.02, 4.354, 22.97], [10.23, 0.764, 16.631], [0.022, 4.354, 22.969], [8.37, 1.1, 19.403], [4.678, 9.989, 18.587], [2.52, 7.32, 19.014], [8.851, 8.256, 20.335], [1.774, 5.468, 22.678], [3.782, 5.516, 14.777], [3.517, 8.232, 24.44], [8.77, 2.942, 22.486], [1.03, 8.318, 14.612], [7.082, 5.771, 16.585], [1.553, 10.458, 14.306], [6.223, 4.242, 16.711], [9.955, 6.935, 14.449], [2.992, 1.172, 17.04], [9.758, 9.602, 14.439], [2.792, 7.375, 14.123], [1.389, 8.011, 16.408], [6.012, 0.679, 16.61], [2.457, 3.945, 11.606], [6.152, 9.752, 13.799], [8.56, 7.365, 17.126], [5.184, 3.897, 15.235], [1.597, 9.984, 18.803], [3.95, 1.215, 13.917], [3.132, 1.814, 19.728], [10.051, 0.896, 14.82], [5.977, 1.562, 14.54], [3.128, 0.455, 18.574], [8.346, 6.651, 19.279], [0.766, 4.997, 13.293], [1.653, 4.952, 15.734], [4.519, 8.833, 15.984], [5.339, 6.648, 14.229], [5.973, 9.416, 16.865], [7.982, 9.973, 12.565]]}, "notes_on_the_results": {"known_limit": "Where our DFT code holds a lanthanide's 4f shell in the core, it uses pslibrary's PAW files with an added f projector. That projector was set by agreement with VASP, so a repeat in VASP isn't wholly independent. "}, "run_times": ["melt and quench of 2 cells with the learned potential PET-MAD, 64 runs (170 atoms): 2,822 to 5,839 s each on 4 vCPUs (AMD EPYC, Intel Xeon).", "r²SCAN relaxation in our DFT code, 128 runs (170 atoms): 163 to 1,241 s each on 16 vCPUs (AMD EPYC, Intel Xeon).", "HSE06 single point in our DFT code, 3 runs (170 atoms): 606 to 1,069 s each on 16 vCPUs (AMD EPYC, Intel Xeon)."]}